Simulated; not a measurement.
{"formula": "Pr2Ir2O7", "space_group": "Fd-3m", "property": "electron–phonon coupling and superconductivity", "method": {"name": "An attempt at harmonic phonons and their coupling to the electrons by linear response in r²SCAN, without spin–orbit coupling, and then at the isotropic Eliashberg equations, with an assumed μ* of 0.13, the conventional value (arXiv:cond-mat/9604124), which we take at the phonons' root mean square energy", "program": "our DFT code", "known_error": "In our tests on 39 superconductors it gave 0.3 to 5.5 times the measured transition temperature, and typically 1.3 times, on 20 its λ was typically 1.5 times the value inferred from experiment, and a few metals that hardly superconduct, or don't, got transitions of up to 12 K, but no crystal in those tests has 4f moments."}, "notes": ["The 4f moments of Pr, which would break the pairs and could remove any transition, are left out. Spin–orbit coupling is left out, which may matter with Ir.", "The remaining notes are on the crystal's structure and ground state.", "Pr is calculated as trivalent, with its 4f electrons held in the core, so their moment and levels are left out. Its PAW file is pslibrary's, regenerated with an added f projector that was set by agreement with VASP.", "Without a U, r²SCAN can turn an insulating oxide or halide with moments into a metal.", "r²SCAN can give a metal moments that are too large, or that the real one lacks, and can choose the wrong order."], "caution": "Some of these results are doubtful; see the notes after them.", "structure": {"origin_choice": 2, "cell": {"a": 10.446}, "sites": [["Pr", "16c", 0, 0, 0], ["Ir", "16d", 0.5, 0.5, 0.5], ["O", "8a", 0.125, 0.125, 0.125], ["O", "48f", 0.4201, 0.125, 0.125]], "relaxed_in": "r²SCAN", "starting_structure": "a calculated one from the Materials Project"}, "values": {"electron_phonon_coupling_lambda": null, "superconducting_temperature_without_4f_moments_K": null}, "ground_state": {"method": "r²SCAN", "program": "our DFT code", "energy_above_hull_meV_per_atom": 13, "magnetic_order_without_4f_moments": "antiferromagnetic", "kind_of_order_is_decided_in_this_method": false}, "notes_on_the_results": {"notes": ["No value is given. The ground state has moments, which a run in PBEsol didn't keep, and this calculation is of the crystal without them.", "It is a semimetal or a poor metal, with a plasma energy of 0.8 eV in r²SCAN, whose few carriers depend too much on the functional and the mesh. The run's numbers follow all the same. They may be far off.", "Our DFT code relaxed the crystal again in r²SCAN, where its volume is 0.1% smaller. Linear response gave its harmonic phonons and their coupling to the electrons, on a mesh that stands for a supercell 15 Å wide. The electrons' smearing of 0.4 eV, with which the phonons were calculated, can hide a weak charge-density wave. For the sums over the Fermi surface, the phonons and their coupling were interpolated onto a much denser mesh.", "Coupling: λ = 0.32, with 0.50 states per eV per atom at r²SCAN's Fermi level. The density of states is averaged over much less than 0.1 eV, and a mean over that range differs from it. The phonons that couple have a logarithmic mean of 30.1 meV and a root mean square of 40.4 meV, so λ⟨ω²⟩ = 524 meV². That product goes inversely as the mass of the atoms that move, so it weighs light atoms most, and compares the strength of scattering only between crystals of like masses. The highest phonon is 78.8 meV.", "Phonons under 37.0 meV give half of λ. By wavevector, the 29% of the zone that couples most strongly gives half. The three lowest of the 66 branches give 7%. By the atoms that move, Pr gives 0.05, Ir gives 0.05 and O gives 0.22.", "Transition: the isotropic Eliashberg equations give none down to 0.1 K with an assumed repulsion of μ* = 0.13, and 0.25 K with 0.10.", "The coupling makes the electrons 1 + λ = 1.32 times as heavy, and with that their heat capacity over the temperature is γ = 17.20 mJ/(mol K²) per formula unit. The bands alone give a plasma energy of E = 0.8 eV and a Fermi speed of v = 0.08 × 10⁶ m/s, in the mean over directions. With no isotropic transition, no gap, penetration depth or coherence length is given.", "With an eighth of the points on the mesh for the Fermi surface, λ comes out 1% lower. The full mesh's density of states is within 3% of the converged one. The phonons' own mesh wasn't refined.", "The remaining notes are on the crystal's structure and ground state.", "The magnetic order is undecided, since the lowest states are too close to rank with confidence.", "The ground state leaves out spin–orbit coupling, which is strong on Ir, and can change or remove the moments, and with them the order and any gap.", "A further run with spin–orbit coupling ended with markedly other moments than the ground state's, which may or may not be the coupling's doing."]}, "run_times": {"this_property": ["Our DFT code, r²SCAN single point, 2 runs (22 atoms): 6 s (3×3×3 k-mesh) and 14 s (7×7×7 k-mesh) on 4 vCPUs (AMD EPYC).", "Our DFT code, r²SCAN relaxation (22 atoms, 5×5×5 k-mesh, 5 steps): 6 s on 16 vCPUs (Intel Xeon).", "Our DFT code, r²SCAN DFPT electron–phonon coupling with its ground state, Boltzmann resistivity and Eliashberg equations (22 atoms, 4×4×4 k-mesh, 2×2×2 q-mesh, 12×12×12 fine k- and q-mesh): 16 min on 60 vCPUs (Intel Xeon).", "Together these used 16 vCPU-hours."]}}